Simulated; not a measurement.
{"formula": "La2Cu5Ga", "space_group": "Cmcm", "property": "orbital make-up of the electronic states", "method": {"name": "r²SCAN, with Löwdin's projections of the states", "program": "our DFT code", "known_error": "In our tests on 61 crystals, our DFT code and VASP agreed within 0.05 eV on a centre and 1 point on a share nine times in ten, but another choice of orbitals often changes a share by 10 to 60% of itself, and typically moves a centre by 0.1 eV, or by 0.3 for an early metal's d and 0.7 for a metal's p."}, "notes": ["Our DFT code projects the states on free atoms' orbitals, made orthogonal by Löwdin's method, and our own script averages over energy, so counts and shares are approximate.", "A shell's centre is the mean energy of the middle 80% of its filled states, over all its element's atoms, and its marks are the means around their 10% and 90% points. Its count includes its share of the bonds, so a formally empty shell has one too.", "Energies are from the Fermi level, and states are counted down to −12 eV, or −17 for La 5d, Ga 4s and Ga 4p. A shell may have gaps between its marks, so its centre is a mean and needn't be a level. Weight in a distant band can pull a mark far out, and the centre too.", "Densities of states are of both spins, and are converged to about 5%, except beside narrow peaks and in dips. Those at the Fermi level are averaged over about 0.1 eV, so beside a steep edge they take in its tail.", "The rest of the states lies in shells that aren't named, such as most elements' outer s, or in no orbital, as between the atoms. Most metals' empty p shells aren't projected on, so their neighbours' counts and shares take in part of that weight.", "The d shell of La is wide enough to take in part of the neighbours' states, so its weight in the filled states and at the Fermi level can be too high.", "The f shell of La is empty in the free atom, so its count is mixed in from other states, and its weight in the filled states and at the Fermi level depends much on the projection."], "structure": {"cell": {"a": 4.296, "b": 15.707, "c": 8.87}, "sites": [["La", "4a", 0, 0, 0], ["La", "4c", 0, 0.2113, 0.25], ["Cu", "4c", 0, 0.4027, 0.25], ["Cu", "8f", 0, 0.1757, 0.6137], ["Cu", "8f", 0, 0.345, 0.5168], ["Ga", "4c", 0, 0.5621, 0.25]], "relaxed_in": "r²SCAN", "starting_structure": "a calculated one from the Alexandria database"}, "values": {"filled_shells": {"La 5d": {"electrons_per_atom": 2.4, "centre_eV": -2.39, "lower_mark_eV": -5.5, "upper_mark_eV": -0.2}, "La 4f": {"electrons_per_atom": 0.2, "centre_eV": -1.81, "lower_mark_eV": -4.1, "upper_mark_eV": -0.2}, "Cu 3d": {"electrons_per_atom": 9.7, "centre_eV": -3.05, "lower_mark_eV": -4.0, "upper_mark_eV": -2.2}, "Ga 4s": {"electrons_per_atom": 1.3, "centre_eV": -6.23, "lower_mark_eV": -7.2, "upper_mark_eV": -2.6}, "Ga 4p": {"electrons_per_atom": 2.4, "centre_eV": -1.76, "lower_mark_eV": -4.3, "upper_mark_eV": -0.2}}, "states_at_the_fermi_level_per_eV_per_atom": 0.67, "mean_states_per_eV_per_atom_in_ranges_from_the_fermi_level": {"−1.5 to 0 eV": 0.51, "−0.3 to 0 eV": 0.68, "0 to 0.3 eV": 0.63, "0 to 1.5 eV": 0.61}, "shares_at_the_fermi_level_percent": {"La 5d": 39, "Ga 4p": 24, "Cu 3d": 10, "La 4f": 4, "Ga 4s": 1, "the rest": 22}, "states_at_the_fermi_level_per_eV_per_atom_of_its_element": {"La 5d": 1.04, "La 4f": 0.11, "Cu 3d": 0.11, "Ga 4s": 0.058, "Ga 4p": 1.28}}, "ground_state": {"method": "r²SCAN", "program": "our DFT code", "energy_above_hull_meV_per_atom": 54, "magnetic_order": "none"}, "notes_on_the_results": {"notes": ["Within 1.5 eV of the Fermi level the density of states, per eV and atom and averaged over about 0.1 eV, is highest (0.73) at −0.10 eV. Within 1.5 eV of the Fermi level it is lowest (0.35) at +1.10 eV."]}, "run_times": {"this_property": ["Our DFT code, r²SCAN single point with density of states (16 atoms, 324 k-points, 2,048-point k-mesh for the density of states): 71 s on 16 vCPUs (AMD EPYC)."]}}